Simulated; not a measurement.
{"property": "capture of carriers at a defect's level", "host": "α-quartz SiO₂", "formula": "SiO2", "space_group": "P3_221", "defect": "B on a site of Si next to Mg on a site of Si", "symbol": "B_Si–Mg_Si", "level": "(-2/-3)", "method": "Every value is calculated by DFT, and not measured, in our plane-wave PAW DFT code. Each is under its method's name: the screened hybrid HSE06; DD-r²SCAN, which is r²SCAN with a share of 1/ε∞ = 0.417 of unscreened exact exchange; the middle-range hybrid HISS; or plain r²SCAN, whose gap is too narrow. The cell has 144 sites, on r²SCAN's lattice, with one mean-value k-point and smooth cutoffs centred on 510 eV (HSE06 and HISS) and 540 eV (DD-r²SCAN and r²SCAN). Each charge's start came from a search of many sites, shapes and spins in r²SCAN and HSE06, on an earlier build. HSE06 relaxed those starts. To find two states that a downhill path joins, one charge's structure is then given the other charge and relaxed. Each method relaxed both states at those spins, and followed each along the line through the minima, with closed shells kept unpolarised. Lower electronic states were searched for at both minima's structures, and not at the other points. The points take a looser SCF tolerance than the default, which moved a test's energy by under 0.2 meV. Where the carrier leaves its orbital on the defect, the difference of the two curves is extended as a straight line. Levels have Kumagai and Oba's correction (Phys. Rev. B 89, 195205), and count from that method's own band edges. The ions beyond the cell are added, as a second vibration that a point charge displaces, to the relaxation energies, Huang–Rhys factors, light, barriers and cross-sections. Cross-sections follow Alkauskas, Yan and Van de Walle (Phys. Rev. B 90, 075202), on each method's anharmonic curves. All take HSE06's electron–phonon coupling with the bands within 26 meV of the edge, uncorrected for the cell's charge, and a point charge's Sommerfeld factor at HSE06's harmonic mean mass. That analysis is by our own code. There is no spin–orbit coupling, dispersion term, vibrational entropy or narrowing of the gap by vibrations.", "lab_check": {"result": "This kind missed most of the marks that were set before it was compared with measurements. Only its levels passed. The figures are HSE06's, mostly for Si, Ge and GaN, and no gate oxide or silicon nitride was checked.", "levels": "Passed in HSE06 and DD-r²SCAN, and missed in the other two. 55 of 57 were found, and missed by 0.13 eV on average (10% of the gap), and by up to 0.67. DD-r²SCAN's missed by 0.13, HISS's by 0.18 and r²SCAN's by 0.28. Differences within a host missed by 0.14 eV, which is 90% of their mean size, though those over 0.2 eV had the right sign in 93% of pairs. The only three in oxides (Ga₂O₃ and ZnO) were all about 0.4 eV too shallow (34 to 71% of their depth). HSE06's gaps of GaN and AlN are 8% too narrow, and the other hybrids' 5 to 16% too wide. Oxides' gaps may be further off.", "relaxation_energies": "Missed. 20 were too large by 0.17 eV on average (53% of the measured mean), as an offset and not a factor, and the other hybrids' were larger still. In GaN about 0.07 eV of that comes from how the measured ones are defined. Changes within a host were good to 28%, and those over 0.1 eV had the right sign in 96% of pairs. Ten phonon energies were 37% too low, largely as they leave out the ions beyond the cell.", "light": "Missed. All 16 energies were too low, by 0.45 eV on average (17%; DD-r²SCAN's missed by 12% and HISS's by 11%) and by up to 1.3 in ZnO, though changes over 0.2 eV within a host all had the right sign. Ten widths in GaN were within 11% on average, but their order was unreliable.", "cross_sections": "Missed badly. 30 of 44 got a value. The 16 that release under three times their relaxation energy were off by a median factor of 10, and by up to 10⁵. The other 14 were off by a median factor of about 6,000, and by up to 10¹⁰ or more, nearly all too low, as were all 7 at attractive centres.", "barriers": "Missed. The cross-sections' own had a value for only 11, which missed by 0.02 eV on average, or as much as their size. Of the 16 classical barriers on the curves, 8 were under 0.1 eV, and the rest were 0.12 to 2.3 eV. So a high barrier or a small cross-section here doesn't show that the real capture is slow."}, "known_error": "A random sample, of 69 levels of 25 defects, was repeated in HSE06 in a cell about twice as large, at one k-point. In gaps over 2 eV the levels moved by 0.3% of the gap on average, the relaxation energies by 1.5% of their mean and the barriers by 5% of theirs. In narrower gaps those were 1.3%, 7% and 27%, the last mostly in a few cases. Cross-sections typically moved under twofold, but at worst by over 10⁵ (in Ge). By the later, fuller set of those repeats, about one in nine distances between the minima, and one in seven Huang–Rhys factors, moved by 10% or more. Searching 26 crossings in all coordinates changed their barriers by about 20% of their mean, and lowered 5 by over 0.1 eV. In a small cell, VASP's HSE06 repeated 172 sums of the two relaxation energies to 0.3% of their mean in the wider gaps, and to 0.5% in the narrower. In one more it ended in another electronic state, and was 55% higher. A barrier that rests on an extended curve is rough. Searching 61 defects again, with three times the random moves, found a lower state at 7 of their 183 stable charges (4%).", "definitions": "Q is the mass-weighted distance along the straight line from the higher charge's minimum (x = 0) to the lower's (x = 1). A charge's relaxation energy is its energy at the other's structure above its own minimum. Its phonon energy is from the cell's curvature along Q about that minimum, and its Huang–Rhys factor counts the phonons in its relaxation. A barrier on the curves is the least classical energy at which the two states meet, with the carrier at its band's edge. Tunnelling or a crossing off the line can make a real activation energy far lower, and a repulsive centre's field adds to it. Marcus's is (released − λ)²/4λ, for the mean relaxation energy λ, where the two are within twofold. A capture is inverted if it releases more than the final charge's relaxation energy. Light's energies are vertical ones, between the level and that band's edge. They're given where they lie in the gap and both charges keep the carrier on the defect, and don't show that it glows. A width is at half height, for a Gaussian. It takes one vibration along the line for all those in the cell, and so is narrower than they would give wherever soft and stiff ones both take part. A cross-section is for direct capture by many phonons alone, into one final structure, and is the coefficient over √(3kT/m), with the density-of-states mass. It leaves out capture through excited or hydrogen-like states, other vibrations, Auger capture and light, so a real one can be far larger. The carrier is taken to be in its band, though many oxides trap holes by themselves. A host's atom between the sites, with an empty site beside it, has sometimes just swung aside by about 1 Å, with its bonds whole. A small v is a vacancy.", "notes_with_values_in_HSE06_unless_they_name_another_method": ["Some of these results are doubtful; see the notes after them."], "band_gap_eV": {"HSE06": 7.82, "DD-r²SCAN": 10.58, "HISS": 8.97, "r²SCAN": 6.61}, "level_above_valence_band_eV": {"HSE06": 5.13, "DD-r²SCAN": 7.17, "HISS": 5.94, "r²SCAN": 4.3}, "distance_between_the_minima_u½Å": {"HSE06": 6.51, "DD-r²SCAN": 6.75, "HISS": 6.71, "r²SCAN": 6.4}, "longest_move_of_an_atom_Å": {"HSE06": 0.9, "DD-r²SCAN": 0.91, "HISS": 0.91, "r²SCAN": 0.89}, "part_of_each_relaxation_energy_from_ions_beyond_the_cell_eV": 0.33, "states": [{"charge": -2, "net_spin_μB": 1, "structure_in_HSE06": "One B lies on a 4-fold site of Si, with 4 O at 1.44 to 1.47 Å. One Mg lies on a 4-fold site of Si, with 4 O at 1.86 to 2.01 Å. Those two atoms are 3.24 Å apart.", "relaxation_energy_eV": {"HSE06": 2.26, "DD-r²SCAN": 2.99, "HISS": 2.84, "r²SCAN": 1.77}, "phonon_energy_meV": {"HSE06": 28, "DD-r²SCAN": 28, "HISS": 28, "r²SCAN": 28}, "Huang_Rhys_factor": {"HSE06": 72.0, "DD-r²SCAN": 98.0, "HISS": 93.0, "r²SCAN": 55.0}}, {"charge": -3, "net_spin_μB": 0, "structure_in_HSE06": "One O lies between the sites, with 1 B at 1.45 Å, 1 Si at 1.84 Å, 1 Mg at 2.01 Å and 1 O at 2.20 Å. One B lies 0.45 Å from a 4-fold site of Si, with 4 O at 1.45 to 1.50 Å and 1 Si at 2.31 Å. One Mg lies 0.46 Å from a 4-fold site of Si, with 4 O at 1.88 to 2.01 Å. A 2-fold site of O is empty, 1.22 Å from the O, 2.01 Å from the B and 1.31 Å from the Mg.", "relaxation_energy_eV": {"HSE06": 1.67, "DD-r²SCAN": 1.72, "HISS": 1.73, "r²SCAN": 1.51}, "phonon_energy_meV": {"HSE06": 48, "DD-r²SCAN": 48, "HISS": 48, "r²SCAN": 46}, "Huang_Rhys_factor": {"HSE06": 31.0, "DD-r²SCAN": 32.0, "HISS": 32.0, "r²SCAN": 28.0}}], "electron_capture": {"reaction": "B_Si–Mg_Si(-2) + e⁻ → B_Si–Mg_Si(-3)", "centre": "repulsive", "energy_released_eV": {"HSE06": 2.69, "DD-r²SCAN": 3.41, "HISS": 3.03, "r²SCAN": 2.3}, "Marcus's_barrier_eV": {"HSE06": 0.07, "DD-r²SCAN": 0.12, "HISS": 0.06, "r²SCAN": 0.07}, "emitted_light_eV": {"HSE06": 1.02, "DD-r²SCAN": 1.69, "HISS": 1.3, "r²SCAN": 0.8}, "its_width_at_0_K_eV": {"HSE06": 0.51, "DD-r²SCAN": 0.52, "HISS": 0.52, "r²SCAN": 0.51}, "absorbed_light_that_frees_the_carrier_eV": {"HSE06": 4.95, "DD-r²SCAN": 6.4, "HISS": 5.87, "r²SCAN": 4.08}, "doubts_on_the_cross_section": "A point charge overstates the repulsion of so heavy or weakly screened a carrier.", "direct_multiphonon_cross_section_at_300_K_cm²": {"HSE06": "under 1e-24", "DD-r²SCAN": "under 1e-24", "HISS": "under 1e-24", "r²SCAN": 1.6e-24}, "in_HSE06": {"coupling_eV_per_u½Å": 0.014, "coupling_taken_at": "B_Si–Mg_Si(-3)", "Sommerfeld_factor_at_300_K": 1.3e-08}}, "hole_capture": {"reaction": "B_Si–Mg_Si(-3) + h⁺ → B_Si–Mg_Si(-2)", "centre": "attractive", "energy_released_eV": {"HSE06": 5.13, "DD-r²SCAN": 7.17, "HISS": 5.94, "r²SCAN": 4.3}, "barrier_rests_on_an_extended_curve_in": "DD-r²SCAN", "barrier_on_the_curves_eV": {"HSE06": "not found, as the level stops moving", "DD-r²SCAN": "over 2.5", "HISS": "not found, as too few points count", "r²SCAN": "not found, as the level stops moving"}, "Marcus's_barrier_eV": {"HSE06": 1.28, "DD-r²SCAN": 2.46, "HISS": 1.46, "r²SCAN": 1.08}, "emitted_light_eV": {"HSE06": 2.87, "DD-r²SCAN": 4.18, "HISS": 3.1, "r²SCAN": 2.53}, "its_width_at_0_K_eV": {"HSE06": 0.49, "DD-r²SCAN": 0.61, "r²SCAN": 0.49}, "absorbed_light_that_frees_the_carrier_eV": {"HSE06": 6.8, "DD-r²SCAN": 8.89, "HISS": 7.67, "r²SCAN": 5.81}, "doubts_on_the_cross_section": "An attractive centre often captures much faster through its hydrogen-like states.", "direct_multiphonon_cross_section_at_300_K_cm²": {"DD-r²SCAN": "under 1e-24"}, "in_HSE06": {"coupling_eV_per_u½Å": 0.034, "coupling_taken_at": "B_Si–Mg_Si(-2)", "Sommerfeld_factor_at_300_K": 190.0}}, "agreement_between_methods": {"the_level_lies": {"in the gap's upper half": "HSE06, DD-r²SCAN, HISS and r²SCAN"}, "the_electron's_capture_is": {"inverted": "HSE06, DD-r²SCAN, HISS and r²SCAN"}, "the_hole's_capture_is": {"inverted": "HSE06, DD-r²SCAN, HISS and r²SCAN"}, "range_of_λ_among_the_hybrids_as_percent_of_its_mean": 18}, "atoms_in_HSE06": {"orbital_that_takes_the_carrier": "By Löwdin's projections at x = 0.5 and one k-point, which can make like atoms differ, it has 78% on O4 (mostly p) and 12% on O3 (mostly p), and 0% on the half of the atoms that is furthest from the defect.", "bonds_and_near_distances_that_change_most_Å_from_-2_to_-3": ["Si1–O4 3.119 → 1.843", "Si1–B1 2.909 → 2.311", "O8–Si1 1.624 → 1.772", "O7–Mg1 1.877 → 1.950", "Si1–O3 1.592 → 1.658", "O2–B1 1.454 → 1.498"], "columns": "atom | place at x = 0, in Å from the defect's middle | move to x = 1, in Å | moments at x = 0 and 1, in μB | Bader charges likewise", "nearest_atoms": ["B1 | -1.30 0.20 -0.94 | -0.10 -0.20 -0.19 | 0.03 0.00 | 2.46 2.43", "Mg1 | 1.30 -0.20 0.94 | -0.21 -0.02 -0.33 | 0.02 0.00 | 1.75 1.76", "O1 | -1.78 1.48 -1.43 | 0.12 -0.07 -0.08 | 0.01 0.00 | -1.65 -1.66", "O2 | -2.12 -0.27 0.16 | 0.04 0.05 0.02 | 0.01 0.00 | -1.65 -1.65", "O3 | -1.17 -0.81 -1.99 | -0.63 -0.15 -0.16 | 0.09 0.00 | -1.59 -1.64", "O4 | 0.10 0.40 -0.55 | -0.08 -0.72 -0.54 | 0.83 0.00 | -0.92 -1.65", "O5 | 0.68 -1.85 1.55 | -0.01 0.05 0.01 | 0.00 0.00 | -1.66 -1.66", "O6 | 3.05 -0.33 0.32 | -0.10 -0.03 -0.06 | 0.00 0.00 | -1.66 -1.66", "O7 | 1.20 1.16 2.23 | -0.05 0.03 -0.27 | 0.01 0.00 | -1.65 -1.66", "Si1 | -0.22 -1.94 -2.59 | -0.09 0.28 0.28 | 0.01 0.00 | 3.34 3.33", "O8 | -1.11 -3.09 -3.30 | 0.12 0.10 0.05 | 0.00 0.00 | -1.68 -1.67"]}, "curves_in_HSE06": {"columns": "x | Q in u½Å | the cell's energy in eV above its own minimum, of B_Si–Mg_Si(-2) | of B_Si–Mg_Si(-3). Brackets mark a point that the curve leaves out, as one charge's electrons are changing their state there or before it, and a dash one that wasn't obtained.", "points": ["-0.75 | -4.87 | 2.592 | 4.923", "-0.55 | -3.61 | 1.404 | 3.537", "-0.37 | -2.43 | 0.614 | 2.530", "-0.20 | -1.27 | 0.161 | 1.829", "0.00 | 0.00 | 0.000 | 1.337", "0.12 | 0.81 | 0.059 | 1.140", "0.25 | 1.63 | 0.224 | 0.997", "0.38 | 2.44 | 0.472 | 0.871", "0.50 | 3.26 | 0.776 | 0.728", "0.62 | 4.07 | 1.103 | 0.545", "0.75 | 4.88 | 1.425 | 0.324", "0.88 | 5.70 | 1.714 | 0.109", "1.00 | 6.51 | 1.927 | 0.000", "1.15 | 7.51 | 2.395 | 0.327", "1.20 | 7.81 | 2.710 | 0.626", "1.28 | 8.30 | (3.559) | 1.460", "1.34 | 8.73 | – | 2.680"]}, "host_crystal": {"primitive_cell_Å": ["4.9192 0.0000 0.0000", "-2.4596 4.2602 0.0000", "0.0000 0.0000 5.4160"], "supercell_matrix": [[-2, 1, 0], [-2, -3, 0], [2, 1, 2]], "nearest_image_Å": 13, "means_over_directions_in_r²SCAN": {"optical_permittivity": 2.4, "static_permittivity": 4.5, "mean_longitudinal_optical_phonon_meV": 124}, "masses_of_one_band_and_valley_in_HSE06": {"electron": {"density_of_states": 0.49, "harmonic_mean": 0.49}, "hole": {"density_of_states": 4.2, "harmonic_mean": 3.0}}}, "notes_on_the_results": {"notes_with_values_in_HSE06_unless_they_name_another_method": ["This B_Si–Mg_Si(-2) lies 0.06 eV above the lowest that was found at that charge, and so is metastable. The level between the two charges' lowest states is at 5.19 eV from the valence band's edge.", "In the search for starts this pair at -3 lay above its separated parts at every Fermi level, so there it isn't bound, and would last only while they can't move.", "In HSE06, DD-r²SCAN, HISS and r²SCAN the charge correction of B_Si–Mg_Si(-3) is large or fits poorly, so the level is less sure.", "In HSE06 and r²SCAN the level stops moving along the line before it reaches the valence band. An excited state, which an extended curve may follow, or other motions could still take it there, so this doesn't show that holes are captured slowly.", "In HSE06 and r²SCAN the carrier moves to other atoms on the way to the valence band, and the curves follow it. Its first orbital might still reach the band.", "In HSE06, DD-r²SCAN, HISS and r²SCAN an atom moves by over 0.6 Å, so one straight vibration describes the change only roughly.", "In HISS the carrier changes its orbital on the defect between the minima. The curves keep to one orbital, so barriers beyond that change are less sure.", "A level that involves a strongly relaxed state can depend on the cell. "]}, "run_times": ["HSE06 relaxation and search for lower electronic states in our DFT code, 4 runs (144 atoms): 17 to 37 s each on one H100.", "HSE06 in our DFT code: both charges' relaxations, the points of both curves, and the searches for lower electronic states (144 atoms): 194 s on one H100.", "HSE06 relaxation of the perfect supercell, and band edges in the primitive cell, in our DFT code (144 atoms): 15 s on one H200.", "HSE06 electron–phonon couplings with the band edges in our DFT code (144 atoms): 127 s on one H100.", "DD-r²SCAN in our DFT code: both charges' relaxations, the points of both curves, and the searches for lower electronic states (144 atoms): 252 s on one H100.", "DD-r²SCAN relaxation of the perfect supercell, and band edges in the primitive cell, in our DFT code (144 atoms): 14 s on one H200.", "HISS in our DFT code: both charges' relaxations, the points of both curves, and the searches for lower electronic states (144 atoms): 231 s on one H100.", "HISS relaxation of the perfect supercell, and band edges in the primitive cell, in our DFT code (144 atoms): 24 s on one H200.", "r²SCAN in our DFT code: both charges' relaxations, the points of both curves, and the searches for lower electronic states (144 atoms): 714 s on 32 vCPUs (AMD EPYC 9755).", "r²SCAN relaxation of the perfect supercell, and band edges in the primitive cell, in our DFT code (144 atoms): 10 s on 32 vCPUs (AMD EPYC)."]}